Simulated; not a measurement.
{"material": "amorphous W₅₈Al₂₁Zr₂₁", "nominal_atomic_percent": {"Al": 21.0, "W": 58.0, "Zr": 21.0}, "how_its_cells_were_made": "The learned potential PET-MAD-S 1.6 cooled 6 melts of about 100 atoms (starting temperature 3100 to 3300 K) at 34 to 36 K/ps, with its pressure corrected to DFT's, to 45% of their starting temperature, and then to 300 K in a few ps. VASP, in r²SCAN at one k-point, without spin, then relaxed each glass's atoms and volume at 0 K. So fast a quench leaves more disorder than a real glass has, and the composition may really crystallise or unmix.", "cells": 6, "density": {"method": "The volume that VASP's r²SCAN gave after the learned potential's quench.", "known_error": "Against 31 measured amorphous metals it was 3% high on average, and its root-mean-square error in a change was 9%.", "g_per_cm3": 12.4}, "resistivity": {"method": "Calculated by the Kubo–Greenwood formula, in r²SCAN without spin, by our plane-wave PAW DFT code, at 500 eV on a shifted 3×3×3 mesh. The formula's delta function is broadened to a half-width of 0.1 eV at 1/e of its height. The cells' conductivities are averaged over the axes and then over the cells. The structure is VASP's relaxed one, with no thermal motion, so the temperature enters only by the Fermi function. Spin–orbit coupling, localisation beyond the cell, and a real sample's impurities, voids and surfaces are left out.", "known_error": "It narrowly missed our bar on 93 measured amorphous metals with under 40% of Mn, Fe and Co. It was about 10% low on average, and the root-mean-square error of the logarithm was 26% (32% among films), against 53% for one constant. By a split made afterwards, the 71 that are based on transition metals give 21% against 28%, with 83% of clearly different pairs in the right order, where our bar is 85%. All ten that measure over 300 µΩ cm came out at 0.4 to 0.7 of that. Only one of the 93 held nitrogen, and none was a boride or phosphide of an early transition metal.", "numerical_tests": "In tests on other cells, a 4×4×4 mesh moved seven resistivities by −2 to +7%. In PBEsol, 200 atoms moved three glasses' by about 1%, and raised a better conductor's by 19%. Our own sum on VASP's matrix elements agreed within 3% in three cells, in r²SCAN and PBEsol.", "cautions": ["Some of these results are doubtful; see the notes after them."], "at_300_k_microohm_cm": 172.0, "its_standard_error_over_the_cells": 2.0, "by_cell_microohm_cm": {"1": 174.0, "2": 167.0, "3": 173.0, "4": 174.0, "5": 180.0, "6": 164.0}, "at_other_broadenings_microohm_cm": {"0.05 eV": 177.0, "0.2 eV": 166.0, "0.4 eV": 160.0}, "notes_on_the_results": {"cautions": ["In cells 1, 2, 4 and 5, the program found no broadening at which the conductivity is level at 300 K.", "Among the checked alloys that were calculated at 100 to 200 µΩ cm, one constant did as well as this method (22%), so a small difference from another such alloy may not be real."]}}, "thermal_conductivity": {"method": "The electrons' part is from the same Kubo–Greenwood sums, in r²SCAN without spin, by our plane-wave PAW DFT code. The vibrations' part is by the harmonic theory of Allen and Feldman, in r²SCAN without spin, by our plane-wave PAW DFT code. That relaxed the atoms of cells 1 and 2 again, and found the force constants by perturbation theory, at 500 eV and Γ with the levels smeared by 0.2 eV. They were interpolated to 4×4×4 wavevectors, and the theory's delta function was given a standard deviation of 0.48 to 0.52 meV. The structure is frozen at every temperature. Anharmonicity and the long free paths of sound waves are left out.", "known_error": "It failed our check on 17 totals from laboratories, with a root-mean-square error of the logarithm of 44%, against 42% for a guess from one resistivity for all. Without one paper's three Fe–Sn films, whose values are indirect, those are 27 and 39%. By a split made afterwards, the seven non-magnetic ones, all bulk glasses of Zr or Pd, give 9 and 15%, but are too few to judge by. The electrons' part has the resistivity's error. In five non-magnetic glasses the vibrations' part was 0.4 to 0.8 of what the measured total leaves after the Wiedemann–Franz law. Only room temperature was compared.", "total_at_300_k_w_per_m_k": 4.76, "electrons_part_at_300_k_w_per_m_k": 4.3, "their_lorenz_number_v2_per_k2": 2.47e-08, "vibrations_part_at_300_k_w_per_m_k": 0.46, "total_by_temperature_w_per_m_k": {"100 K": 1.79, "150 K": 2.55, "200 K": 3.29, "250 K": 4.02, "300 K": 4.76, "400 K": 6.24, "500 K": 7.75, "600 K": 9.27}}, "thermopower": {"method": "The same Kubo–Greenwood sums, in r²SCAN without spin, by our plane-wave PAW DFT code.", "known_error": "It isn't converged in the mesh or the broadening, and halving or doubling that flipped its sign in about a third of 270 alloys. In three papers' nine glasses, eight of them based on Ca or Ga, its sign was right, and its root-mean-square error was 4 µV/K, against 6 for guessing zero. It didn't follow their changes with composition.", "at_300_k_microvolt_per_k": 2.1, "its_standard_error_over_the_cells": 2.0, "at_other_broadenings_microvolt_per_k": {"0.05 eV": 2.6, "0.2 eV": 0.9}}, "density_of_states": {"method": "Our sums over the same levels, in r²SCAN without spin, by our plane-wave PAW DFT code, each broadened by exp(−x²/s²) with s = 0.15 eV, and counting both spins.", "known_error": "It wasn't checked against measurements. A measured Sommerfeld coefficient is larger than the bare one, by the electrons' coupling to vibrations and spins.", "at_the_fermi_level_per_ev_and_atom": 0.66, "bare_sommerfeld_coefficient_mj_per_k2_and_mole_of_atoms": 1.5, "by_depth_below_the_fermi_level_per_ev_and_atom": {"0.5 eV": 0.8, "1 eV": 0.9, "1.5 eV": 1.01, "2 eV": 1.08, "2.5 eV": 1.07, "3 eV": 0.92, "3.5 eV": 0.72, "4 eV": 0.62, "4.5 eV": 0.58, "5 eV": 0.51, "5.5 eV": 0.33, "6 eV": 0.24, "6.5 eV": 0.19, "7 eV": 0.18, "7.5 eV": 0.12, "8 eV": 0.12}}, "thermodynamics": {"method": "Our harmonic sums over the modes of cells 1 and 2, in r²SCAN without spin, by our plane-wave PAW DFT code, at constant volume and with no part for electrons or spins.", "known_error": "They weren't checked against measurements. They leave out anharmonicity, expansion, the glass transition and the configurational entropy.", "heat_capacity_j_per_g_k": {"100 K": 0.121, "150 K": 0.15, "200 K": 0.165, "250 K": 0.173, "300 K": 0.177, "400 K": 0.183, "500 K": 0.185, "600 K": 0.186}, "vibrational_entropy_at_300_k_j_per_k_and_mole_of_atoms": 34.4, "zero_point_energy_mev_per_atom": 31.5}, "run_times": ["r²SCAN ground state and Kubo–Greenwood sums in our DFT code, 6 runs (96 to 104 atoms): 194 to 298 s each on 16 vCPUs (AMD EPYC).", "r²SCAN relaxation, perturbation theory and Allen–Feldman sums in our DFT code, 2 runs (96 to 104 atoms): 708 to 861 s each on 16 vCPUs (AMD EPYC)."]}